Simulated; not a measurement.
{"formula": "Zr2WO4(PO4)2", "space_group": "Pbcn", "property": "point defect", "of": {"defect": "Nb on W's site"}, "method": {"name": "r²SCAN supercell at one k-point, searched from several starting structures in PBEsol, corrected for its size, and set against HSE06's band edges", "program": "VASP 6.6.1, with our DFT code for the band edges and the permittivity, and pydefect 0.10.1 for the correction", "known_error": "Twenty-four acceptors' levels were 0.26 eV from measured ones on average, and mostly too deep; formation energies were 0.5 eV off for Schottky and Frenkel pairs, nearly all in halides, and a like calculation of neutral oxygen vacancies was 0.8 eV off."}, "notes": ["Charges from +3 to −1 were calculated, in a supercell of 68 atoms whose images lie 9.2 Å apart. There, at one mean-value k-point, away from Γ, VASP relaxed 16 defect structures with PBEsol, and then, with r²SCAN, the best at each charge that the defect held. A relaxation stops, often at its first step in the second functional, once it is predicted to gain under 4 meV more in the first or 8 meV in the second, and that gain is counted. One that runs out of steps may have up to 50 meV left. The size correction (after Kumagai and Oba) uses a static permittivity of 8.0 to 9.4 by axis.", "The band edges are HSE06's, by our DFT code, 5.3 eV apart. Aligned by the mean electrostatic potential, HSE06's valence-band top lies 0.78 eV below r²SCAN's, and its conduction-band bottom 0.36 eV above r²SCAN's, whose gap is 4.14 eV with the supercell's settings. These values leave out spin–orbit coupling, which narrows the ground state's gap by 0.02 eV. Unless it is said below, a deep level stays put while those edges move, so its depth changes by that edge's shift.", "Where Nb has a partly filled d or f shell, its levels are less sure, since r²SCAN misplaces such a shell.", "Only the nearest neighbours are listed, so longer bonds may be left out.", "The remaining notes are on the crystal's structure and ground state.", "In a wide-gap oxide of Ti, V, Nb, Ta, Mo or W, the gap in r²SCAN is typically 0 to 15% below the measured edge of absorption, by our tests."], "caution": "Some of these results are doubtful; see the notes after them.", "values": {"stable_charges": null, "transition_levels": null}, "structure": {"cell": {"a": 12.385, "b": 9.23, "c": 9.407}, "sites": [["Zr", "8d", 0.1307, 0.226, 0.0479], ["W", "4c", 0, 0.5384, 0.25], ["P", "8d", 0.1433, 0.1169, 0.3947], ["O", "8d", 0.0279, 0.1698, 0.4168], ["O", "8d", 0.0701, 0.3503, 0.8727], ["O", "8d", 0.0939, 0.4263, 0.1602], ["O", "8d", 0.1517, 0.0449, 0.9289], ["O", "8d", 0.1764, 0.1412, 0.239], ["O", "8d", 0.2192, 0.2008, 0.4935]], "relaxed_in": "r²SCAN", "starting_structure": "a calculated one from the Materials Project"}, "ground_state": {"method": "r²SCAN", "program": "our DFT code", "energy_above_hull_meV_per_atom": 5, "magnetic_order": "none"}, "notes_on_the_results": {"notes": ["The defect's levels aren't settled, since at a charge of +3 a run didn't finish or didn't settle.", "The study goes on without counting those runs of the defect, so none of the numbers below is settled. That leaves no calculated state at a charge of +3, though one there may be stable. It may lie far lower, so any formation energy below may be far too high, and any charge beyond those that were calculated is a guess. As the Fermi level rises through the gap, the defect's charge goes from +2 to 0, then −1. (+2/0) isn't settled: it comes out 0.73 eV above the valence-band top and 4.54 eV below the conduction-band bottom, but would move towards the trapped hole's level by as much as that one is too deep, divided by its change of charge. The crossing (+2/−1) doesn't depend on that, and lies 0.87 eV above the valence-band top. (0/−1) lies 1.14 eV above the valence-band top and 4.14 eV below the conduction-band bottom: its hole traps itself on a single O (one with 1 Nb and 1 Zr neighbours). That comes from the closed shell's own orbital, counted from the band edge, which avoids the self-interaction that spreads such a carrier. This level moves with that edge, so HSE06's shift is no part of its depth. A missing state could only deepen the acceptor level.", "At a charge of −1, it has 4 O at 1.87 Å, where W had 4 O at 1.77 Å. At a charge of +2, with one unpaired electron and 92% of the atoms' spin on two O, it has 4 O at 1.80 to 2.16 Å, where W had 4 O at 1.77 Å (of which 1 O is now 2.20 Å away), and lies 1.3 Å off the site, and one O atom has moved 1.5 Å off its site, and two O have formed a bond of 1.34 Å. At a charge of 0 the defect has the trapped hole. 64% of its orbital is on one O, with 22% in all on two more O nearby. The first O's bond to Nb, of 1.86 Å, lengthens by 0.09 Å, and its bond to Zr, of 2.02 Å, lengthens by 0.13 Å.", "Formation energy, not settled: 1.10 eV with the Fermi level in mid-gap (1.13 eV at the valence-band top and −1.54 eV at the conduction-band bottom), under the conditions of growth that favour the defect most, with chemical potentials, counted from the elements at 0 K, of −7.38 eV for Nb and −5.95 eV for W, in equilibrium with O₂ gas at 1000 K and 1 bar, solid WO₃ from the Materials Project, solid Zr₂O(PO₄)₂ from the Materials Project, solid ZrO₂ from the Materials Project and solid Nb₉O₂₁(PO₄) from the Materials Project. Where the energy is below zero, the defect would form until it had moved the Fermi level. These energies put the crystal 5 meV per atom above its competing phases of other formulas, which is within the functional's error, so it is taken as level with them, which narrows the chemical potentials' range or fixes them.", "At a charge of 0 the defect can capture an electron from the conduction-band bottom, which frees 4.14 eV. Its luminescence isn't settled, since its levels aren't, so these numbers are only for information. The atoms then move, by 2.8 amu^½ Å in mass-weighted distance, and give 1.17 eV to phonons, so the emission peaks at 2.97 eV. Of that relaxation, 0.42 eV is the correction for the cell's size, mostly for the ions' polarisation beyond it. The motion and its forces are only those within the cell. By the forces that set off that motion, the phonons' mean energy is 72 meV, and so the Huang–Rhys factor is 16. That makes the band 0.68 eV wide at half its height in the cold, and 0.73 eV at 300 K. The two states' parabolas cross 1.9 eV up, which is the classical barrier to capture without light. Any error in HSE06's gap passes into these energies."]}, "run_times": {"this_property": ["Our DFT code, HSE06 single point with band energies (68 atoms, 4 k-points, bands at 3 k-points): 6.5 min on 32 vCPUs (AMD EPYC).", "Our DFT code, r²SCAN single point with band energies (68 atoms, 24 k-points, bands at 4 k-points): 24 s on 16 vCPUs (AMD EPYC).", "Our DFT code, r²SCAN DFPT Γ-point phonons, permittivity and Born charges with their ground state (68 atoms, 8 k-points, further k-points of its own for the field's response): 4.9 min on 16 vCPUs (AMD EPYC).", "pydefect, finite-size charge corrections, 20 runs: 2 to 3 s each on 4 vCPUs (AMD EPYC), summing to 53 s.", "Its runs, timed or not, include those on the perfect crystal, and any on an element, but not those behind its hull of competing phases."]}}